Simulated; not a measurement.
{"formula": "CH3OSCl", "space_group": "P2_1/c", "property": "orbital make-up of the electronic states", "method": {"name": "r²SCAN+rVV10, with Löwdin's projections of the states", "program": "our DFT code", "known_error": "In our tests on 61 crystals, our DFT code and VASP agreed within 0.05 eV on a centre and 1 point on a share nine times in ten, but another choice of orbitals often changes a share by 10 to 60% of itself, and typically moves a centre by 0.1 eV, or by 0.3 for an early metal's d and 0.7 for a metal's p."}, "notes": ["Our DFT code projects the states on free atoms' orbitals, made orthogonal by Löwdin's method, and our own script averages over energy, so counts and shares are approximate.", "A shell's centre is the mean energy of the middle 80% of its filled states, over all its element's atoms, and its marks are the means around their 10% and 90% points. Its count includes its share of the bonds, so a formally empty shell has one too.", "What a shell has below the lowest energy that is counted, as in the 2s bands of N, O and F, is left out, so its count can be short.", "Energies are from the valence-band top, and states are counted down to −12 eV. A shell may have gaps between its marks, so its centre is a mean and needn't be a level. Weight in a distant band can pull a mark far out, and the centre too.", "The shares of the highest filled and the lowest empty state are means over any states that are degenerate with them. Those within 0.3 eV can differ, since a flatter band nearby can outweigh that state.", "The rest of the states lies in shells that aren't named, such as most elements' outer s, or in no orbital, as between the atoms.", "The remaining notes are on the crystal's structure and ground state.", "In a crystal of molecules, the gap in r²SCAN+rVV10 was typically 35 to 45% narrower than by G₀W₀ in our tests."], "values": {"filled_shells": {"C 2p": {"electrons_per_atom": 3.4, "centre_eV": -4.88, "lower_mark_eV": -6.9, "upper_mark_eV": -2.4}, "H 1s": {"electrons_per_atom": 0.6, "centre_eV": -5.35, "lower_mark_eV": -9.7, "upper_mark_eV": -3.3}, "O 2p": {"electrons_per_atom": 4.7, "centre_eV": -3.4, "lower_mark_eV": -6.4, "upper_mark_eV": -0.6}, "S 3p": {"electrons_per_atom": 2.5, "centre_eV": -5.06, "lower_mark_eV": -6.9, "upper_mark_eV": -0.8}, "Cl 3p": {"electrons_per_atom": 5.3, "centre_eV": -2.43, "lower_mark_eV": -5.6, "upper_mark_eV": -1.5}}, "shares_within_0.3_eV_of_the_valence_band_top_percent": {"O 2p": 42, "S 3p": 20, "Cl 3p": 15, "C 2p": 10, "H 1s": 1, "the rest": 12}, "shares_within_0.3_eV_of_the_conduction_band_bottom_percent": {"S 3p": 45, "Cl 3p": 25, "O 2p": 15, "H 1s": 3, "C 2p": 1, "the rest": 11}, "shares_of_the_highest_filled_state_percent": {"O 2p": 40, "S 3p": 21, "Cl 3p": 17, "C 2p": 10, "H 1s": 1, "the rest": 13}, "shares_of_the_lowest_empty_state_percent": {"S 3p": 45, "Cl 3p": 24, "O 2p": 14, "H 1s": 3, "C 2p": 1, "the rest": 12}}, "structure": {"cell": {"a": 5.188, "b": 8.077, "c": 10.171, "beta": 121.02}, "sites": [["C", "4e", 0.1266, 0.1502, 0.4001], ["H", "4e", 0.0006, 0.7359, 0.0722], ["H", "4e", 0.1772, 0.0356, 0.4649], ["H", "4e", 0.3338, 0.2069, 0.4186], ["O", "4e", 0.1634, 0.7368, 0.8789], ["S", "4e", 0.0857, 0.6025, 0.2997], ["Cl", "4e", 0.4789, 0.5139, 0.3004]], "relaxed_in": "r²SCAN+rVV10", "starting_structure": "a calculated one from the Materials Project"}, "ground_state": {"method": "r²SCAN+rVV10", "program": "our DFT code", "energy_above_hull_meV_per_atom": 264, "magnetic_order": "none"}, "run_times": {"this_property": ["Our DFT code, r²SCAN+rVV10 single point with density of states (28 atoms, 45 k-points, 539-point k-mesh for the density of states): 60 s on 16 vCPUs (Intel Xeon)."]}}